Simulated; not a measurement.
{"material": "amorphous GaScO₃ on GaN", "family": "amorphous insulators on GaN and silicon carbide", "design": {"channel": "GaN", "host": "Ga", "guest": "Sc", "share": 0.5, "nitrogen": 0}, "what": "one periodic stack of amorphous GaScO₃ and GaN(0001), with two interfaces", "formula": "Ga144Sc24H18N120O81", "method": "Quenched from the melt with the learned potential PET-MAD, and partly relaxed in r²SCAN with the channel's inner planes held. The barriers use this stack's line-up, HSE06 edges for the channel, and dielectric-dependent PBE0 edges for the vibrating glass. The channel is two mirrored halves, whose backs are capped with hydrogen and face each other across a gap.", "check_against_measurements": {"summary": "Barriers for holes were compared with 18 photoemission values from three groups, mostly of simple oxides on GaN. A change of insulator within one group's values was 0.63 eV off, against 1.03 eV for predicting no change, but among the metal oxides alone it was hardly better than predicting no change. Barriers for electrons failed the same check (1.6 eV off, no better than no change), and oxynitrides, the interface's own dipole and the other properties are unchecked.", "properties": {"barrier for holes": {"bar": "missed, with an error in a change of 0.63 eV, where 0.5 was allowed and predicting no change gives 1.03", "least_change_taken_as_resolved": "0.65 eV"}}, "failed": {"barrier for electrons": "an error in a change of 1.63 eV, against a bar of 0.50 and 1.60 for predicting no change"}}, "known_limit": "Against 12 measured cases on GaN and SiC, ten of this method's conduction edges were within about 0.8 eV, as often high as low. MgO's was about 3 eV too low, and that of an oxide of Al and Ti 1.5 eV too high. So a change in the barrier for electrons between insulators was no better than predicting none.", "caveats": ["By our own rule, a cell is partly crystallised if its cations' strongest Bragg peak is over half a perfect crystal's. Glassy ones have 0.15 to 0.4 of it, and some lie between.", "The hybrid's gaps of these glasses can miss those of real films by about 2 eV either way. Silica's is 9.9 eV against a measured 8.9 (Afanas'ev and Stesmans, 2000), and MgO's barriers on GaN are 2.3 eV for holes and 0.1 for electrons, against a measured 1.2 and 2.8 (Supardan and colleagues, 2019)."], "against_photoemission": "This very pair wasn't compared. In the check's Ga₂O₃ on GaN, the insulator's conduction edge over the channel's valence edge is 0.38 eV below one group's measured value, and the barrier for holes is within 0.1 eV of one group's measured value. This design may miss by another amount.", "quench_ps": 13.8, "partly_crystallised": false, "strongest_bragg_peak_of_the_cations": 0.28, "barriers_ev": {"electrons": 1.11, "holes": 1.168}, "r2scan_gap_at_one_k_point_ev": 2.205, "largest_force_left_ev_angstrom": 0.034, "structure_from_learned_potential": {"lattice_angstrom": [[9.567, 5.524, 0.0], [-9.567, 5.524, 0.0], [0.0, 0.0, 46.354]], "sites_fractional": [["Ga", 0.003, 0.5029, 0.6044], ["Ga", 0.1708, 0.8389, 0.6066], ["Ga", 0.0045, 0.0073, 0.6043], ["Ga", 0.1727, 0.3365, 0.603], ["Ga", 0.3378, 0.6697, 0.6066], ["Ga", 0.3369, 0.1687, 0.6059], ["Ga", 0.5043, 0.5019, 0.6064], ["Ga", 0.6663, 0.8355, 0.6061], ["Ga", 0.5003, 0.0008, 0.6048], ["Ga", 0.6696, 0.336, 0.6072], ["Ga", 0.8412, 0.6729, 0.6047], ["Ga", 0.8302, 0.1648, 0.6033], ["N", 0.1709, 0.6713, 0.5925], ["N", 0.3354, 0.0024, 0.5915], ["N", 0.1724, 0.1704, 0.5905], ["N", 0.3391, 0.5046, 0.5915], ["N", 0.5013, 0.8355, 0.5912], ["N", 0.5037, 0.3355, 0.5922], ["N", 0.671, 0.6695, 0.5921], ["N", 0.8337, 0.9994, 0.5912], ["N", 0.6651, 0.1692, 0.5912], ["N", 0.8348, 0.5023, 0.5917], ["N", 0.0054, 0.8392, 0.5912], ["N", 0.0021, 0.3339, 0.5911], ["Ga", 0.1679, 0.6679, 0.5499], ["Ga", 0.3334, 0.0003, 0.5495], ["Ga", 0.1678, 0.1669, 0.5489], ["Ga", 0.3349, 0.5013, 0.5494], ["Ga", 0.5001, 0.8335, 0.5494], ["Ga", 0.5006, 0.3336, 0.55], ["Ga", 0.667, 0.667, 0.5498], ["Ga", 0.833, 0.9992, 0.5492], ["Ga", 0.6658, 0.1672, 0.5493], ["Ga", 0.8328, 0.4998, 0.5495], ["Ga", 0.001, 0.834, 0.5493], ["Ga", 0.0003, 0.3334, 0.549], ["N", 0.0, 0.5, 0.5355], ["N", 0.1667, 0.8333, 0.5355], ["N", 0.0, 0.0, 0.5355], ["N", 0.1667, 0.3333, 0.5355], ["N", 0.3333, 0.6667, 0.5355], ["N", 0.3333, 0.1667, 0.5355], ["N", 0.5, 0.5, 0.5355], ["N", 0.6667, 0.8333, 0.5355], ["N", 0.5, 0.0, 0.5355], ["N", 0.6667, 0.3333, 0.5355], ["N", 0.8333, 0.6667, 0.5355], ["N", 0.8333, 0.1667, 0.5355], ["Ga", 0.0, 0.5, 0.4932], ["Ga", 0.1667, 0.8333, 0.4932], ["Ga", 0.0, 0.0, 0.4932], ["Ga", 0.1667, 0.3333, 0.4932], ["Ga", 0.3333, 0.6667, 0.4932], ["Ga", 0.3333, 0.1667, 0.4932], ["Ga", 0.5, 0.5, 0.4932], ["Ga", 0.6667, 0.8333, 0.4932], ["Ga", 0.5, 0.0, 0.4932], ["Ga", 0.6667, 0.3333, 0.4932], ["Ga", 0.8333, 0.6667, 0.4932], ["Ga", 0.8333, 0.1667, 0.4932], ["N", 0.1667, 0.6667, 0.4794], ["N", 0.3333, 1.0, 0.4794], ["N", 0.1667, 0.1667, 0.4794], ["N", 0.3333, 0.5, 0.4794], ["N", 0.5, 0.8333, 0.4794], ["N", 0.5, 0.3333, 0.4794], ["N", 0.6667, 0.6667, 0.4794], ["N", 0.8333, 1.0, 0.4794], ["N", 0.6667, 0.1667, 0.4794], ["N", 0.8333, 0.5, 0.4794], ["N", 0.0, 0.8333, 0.4794], ["N", 1.0, 0.3333, 0.4794], ["Ga", 0.1667, 0.6667, 0.4372], ["Ga", 0.3333, 1.0, 0.4372], ["Ga", 0.1667, 0.1667, 0.4372], ["Ga", 0.3333, 0.5, 0.4372], ["Ga", 0.5, 0.8333, 0.4372], ["Ga", 0.5, 0.3333, 0.4372], ["Ga", 0.6667, 0.6667, 0.4372], ["Ga", 0.8333, 1.0, 0.4372], ["Ga", 0.6667, 0.1667, 0.4372], ["Ga", 0.8333, 0.5, 0.4372], ["Ga", 0.0, 0.8333, 0.4372], ["Ga", 1.0, 0.3333, 0.4372], ["N", 0.0, 0.5, 0.4234], ["N", 0.1667, 0.8333, 0.4234], ["N", 0.0, 0.0, 0.4234], ["N", 0.1667, 0.3333, 0.4234], ["N", 0.3333, 0.6667, 0.4234], ["N", 0.3333, 0.1667, 0.4234], ["N", 0.5, 0.5, 0.4234], ["N", 0.6667, 0.8333, 0.4234], ["N", 0.5, 0.0, 0.4234], ["N", 0.6667, 0.3333, 0.4234], ["N", 0.8333, 0.6667, 0.4234], ["N", 0.8333, 0.1667, 0.4234], ["Ga", 0.0, 0.5, 0.3812], ["Ga", 0.1667, 0.8333, 0.3812], ["Ga", 0.0, 0.0, 0.3812], ["Ga", 0.1667, 0.3333, 0.3812], ["Ga", 0.3333, 0.6667, 0.3812], ["Ga", 0.3333, 0.1667, 0.3812], ["Ga", 0.5, 0.5, 0.3812], ["Ga", 0.6667, 0.8333, 0.3812], ["Ga", 0.5, 0.0, 0.3812], ["Ga", 0.6667, 0.3333, 0.3812], ["Ga", 0.8333, 0.6667, 0.3812], ["Ga", 0.8333, 0.1667, 0.3812], ["N", 0.1667, 0.6667, 0.3674], ["N", 0.3333, 1.0, 0.3674], ["N", 0.1667, 0.1667, 0.3674], ["N", 0.3333, 0.5, 0.3674], ["N", 0.5, 0.8333, 0.3674], ["N", 0.5, 0.3333, 0.3674], ["N", 0.6667, 0.6667, 0.3674], ["N", 0.8333, 1.0, 0.3674], ["N", 0.6667, 0.1667, 0.3674], ["N", 0.8333, 0.5, 0.3674], ["N", 0.0, 0.8333, 0.3674], ["N", 1.0, 0.3333, 0.3674], ["H", 0.3333, 1.0, 0.3454], ["H", 0.1667, 0.1667, 0.3454], ["H", 0.3333, 0.5, 0.3454], ["H", 0.5, 0.8333, 0.3454], ["H", 0.6667, 0.6667, 0.3454], ["H", 0.6667, 0.1667, 0.3454], ["H", 0.8333, 0.5, 0.3454], ["H", 0.0, 0.8333, 0.3454], ["H", 1.0, 0.3333, 0.3454], ["Ga", 0.9972, 0.4994, 0.9988], ["Ga", 0.165, 0.8332, 0.0001], ["Ga", 0.9943, 0.9944, 0.0009], ["Ga", 0.1659, 0.3344, 0.0005], ["Ga", 0.3281, 0.662, 0.0002], ["Ga", 0.3321, 0.1653, 0.0], ["Ga", 0.4998, 0.4989, 0.0016], ["Ga", 0.6628, 0.8292, 0.0008], ["Ga", 0.4969, 0.9976, 0.9998], ["Ga", 0.6645, 0.3315, 0.0028], ["Ga", 0.8316, 0.6628, 0.0016], ["Ga", 0.8299, 0.1598, 0.9989], ["N", 0.1636, 0.6645, 0.0136], ["N", 0.3323, 0.9995, 0.0139], ["N", 0.163, 0.1638, 0.0133], ["N", 0.3322, 0.4996, 0.0146], ["N", 0.4952, 0.8301, 0.0132], ["N", 0.4967, 0.3305, 0.0148], ["N", 0.666, 0.6644, 0.0149], ["N", 0.8297, 0.9963, 0.0144], ["N", 0.6646, 0.1627, 0.014], ["N", 0.8327, 0.4977, 0.0145], ["N", 0.9984, 0.8307, 0.0144], ["N", 0.9958, 0.3312, 0.0125], ["Ga", 0.1663, 0.6663, 0.0557], ["Ga", 0.3335, 0.0001, 0.0559], ["Ga", 0.1664, 0.1663, 0.0557], ["Ga", 0.3332, 0.5002, 0.0563], ["Ga", 0.4993, 0.833, 0.0558], ["Ga", 0.4992, 0.3328, 0.0565], ["Ga", 0.6668, 0.6665, 0.0565], ["Ga", 0.833, 0.9999, 0.0561], ["Ga", 0.6666, 0.1655, 0.056], ["Ga", 0.8341, 0.5001, 0.0564], ["Ga", 0.0002, 0.8332, 0.0562], ["Ga", 0.9991, 0.3331, 0.0553], ["N", 0.0, 0.5, 0.0698], ["N", 0.1667, 0.8333, 0.0698], ["N", 0.0, 0.0, 0.0698], ["N", 0.1667, 0.3333, 0.0698], ["N", 0.3333, 0.6667, 0.0698], ["N", 0.3333, 0.1667, 0.0698], ["N", 0.5, 0.5, 0.0698], ["N", 0.6667, 0.8333, 0.0698], ["N", 0.5, 0.0, 0.0698], ["N", 0.6667, 0.3333, 0.0698], ["N", 0.8333, 0.6667, 0.0698], ["N", 0.8333, 0.1667, 0.0698], ["Ga", 0.0, 0.5, 0.1121], ["Ga", 0.1667, 0.8333, 0.1121], ["Ga", 0.0, 0.0, 0.1121], ["Ga", 0.1667, 0.3333, 0.1121], ["Ga", 0.3333, 0.6667, 0.1121], ["Ga", 0.3333, 0.1667, 0.1121], ["Ga", 0.5, 0.5, 0.1121], ["Ga", 0.6667, 0.8333, 0.1121], ["Ga", 0.5, 0.0, 0.1121], ["Ga", 0.6667, 0.3333, 0.1121], ["Ga", 0.8333, 0.6667, 0.1121], ["Ga", 0.8333, 0.1667, 0.1121], ["N", 0.1667, 0.6667, 0.1259], ["N", 0.3333, 1.0, 0.1259], ["N", 0.1667, 0.1667, 0.1259], ["N", 0.3333, 0.5, 0.1259], ["N", 0.5, 0.8333, 0.1259], ["N", 0.5, 0.3333, 0.1259], ["N", 0.6667, 0.6667, 0.1259], ["N", 0.8333, 1.0, 0.1259], ["N", 0.6667, 0.1667, 0.1259], ["N", 0.8333, 0.5, 0.1259], ["N", 0.0, 0.8333, 0.1259], ["N", 1.0, 0.3333, 0.1259], ["Ga", 0.1667, 0.6667, 0.1681], ["Ga", 0.3333, 1.0, 0.1681], ["Ga", 0.1667, 0.1667, 0.1681], ["Ga", 0.3333, 0.5, 0.1681], ["Ga", 0.5, 0.8333, 0.1681], ["Ga", 0.5, 0.3333, 0.1681], ["Ga", 0.6667, 0.6667, 0.1681], ["Ga", 0.8333, 1.0, 0.1681], ["Ga", 0.6667, 0.1667, 0.1681], ["Ga", 0.8333, 0.5, 0.1681], ["Ga", 0.0, 0.8333, 0.1681], ["Ga", 1.0, 0.3333, 0.1681], ["N", 0.0, 0.5, 0.1819], ["N", 0.1667, 0.8333, 0.1819], ["N", 0.0, 0.0, 0.1819], ["N", 0.1667, 0.3333, 0.1819], ["N", 0.3333, 0.6667, 0.1819], ["N", 0.3333, 0.1667, 0.1819], ["N", 0.5, 0.5, 0.1819], ["N", 0.6667, 0.8333, 0.1819], ["N", 0.5, 0.0, 0.1819], ["N", 0.6667, 0.3333, 0.1819], ["N", 0.8333, 0.6667, 0.1819], ["N", 0.8333, 0.1667, 0.1819], ["Ga", 0.0, 0.5, 0.2241], ["Ga", 0.1667, 0.8333, 0.2241], ["Ga", 0.0, 0.0, 0.2241], ["Ga", 0.1667, 0.3333, 0.2241], ["Ga", 0.3333, 0.6667, 0.2241], ["Ga", 0.3333, 0.1667, 0.2241], ["Ga", 0.5, 0.5, 0.2241], ["Ga", 0.6667, 0.8333, 0.2241], ["Ga", 0.5, 0.0, 0.2241], ["Ga", 0.6667, 0.3333, 0.2241], ["Ga", 0.8333, 0.6667, 0.2241], ["Ga", 0.8333, 0.1667, 0.2241], ["N", 0.1667, 0.6667, 0.2379], ["N", 0.3333, 1.0, 0.2379], ["N", 0.1667, 0.1667, 0.2379], ["N", 0.3333, 0.5, 0.2379], ["N", 0.5, 0.8333, 0.2379], ["N", 0.5, 0.3333, 0.2379], ["N", 0.6667, 0.6667, 0.2379], ["N", 0.8333, 1.0, 0.2379], ["N", 0.6667, 0.1667, 0.2379], ["N", 0.8333, 0.5, 0.2379], ["N", 0.0, 0.8333, 0.2379], ["N", 1.0, 0.3333, 0.2379], ["H", 0.3333, 1.0, 0.2599], ["H", 0.1667, 0.1667, 0.2599], ["H", 0.3333, 0.5, 0.2599], ["H", 0.5, 0.8333, 0.2599], ["H", 0.6667, 0.6667, 0.2599], ["H", 0.6667, 0.1667, 0.2599], ["H", 0.8333, 0.5, 0.2599], ["H", 0.0, 0.8333, 0.2599], ["H", 1.0, 0.3333, 0.2599], ["O", 0.3543, 0.6679, 0.6463], ["Sc", 0.6394, 0.7292, 0.8827], ["O", 0.7757, 0.6051, 0.747], ["Ga", 0.1859, 0.1797, 0.6658], ["O", 0.5048, 0.1738, 0.9153], ["O", 0.5295, 0.342, 0.7823], ["O", 0.9813, 0.8611, 0.7494], ["O", 0.7398, 0.9729, 0.8015], ["Sc", 0.6411, 0.5275, 0.8299], ["O", 0.9969, 0.8232, 0.8054], ["O", 0.2448, 0.7016, 0.7468], ["O", 0.7062, 0.5298, 0.689], ["Ga", 0.8497, 0.5372, 0.9374], ["O", 0.4878, 0.995, 0.8133], ["Sc", 0.9855, 0.3161, 0.7203], ["Sc", 0.901, 0.1503, 0.7813], ["O", 0.0373, 0.1998, 0.6935], ["Sc", 0.6617, 0.155, 0.6707], ["O", 0.0675, 0.7049, 0.8557], ["O", 0.8673, 0.4258, 0.8653], ["O", 0.4611, 0.6371, 0.9113], ["O", 0.7858, 0.6918, 0.8539], ["O", 0.1542, 0.493, 0.6972], ["O", 0.5083, 0.5421, 0.8581], ["O", 0.5767, 0.9516, 0.7569], ["Sc", 0.9508, 0.7718, 0.8805], ["O", 0.4903, 0.1538, 0.6886], ["Ga", 0.0171, 0.8721, 0.6626], ["O", 0.3152, 0.6447, 0.9592], ["O", 0.1665, 0.151, 0.7515], ["O", 0.6687, 0.9292, 0.9096], ["Ga", 0.6275, 0.9891, 0.8332], ["O", 0.6656, 0.334, 0.9628], ["O", 0.3291, 0.1641, 0.9596], ["O", 0.6441, 0.8201, 0.6456], ["O", 0.6974, 0.1451, 0.8562], ["O", 0.2665, 0.3871, 0.7971], ["Sc", 0.389, 0.8734, 0.7713], ["Ga", 0.9029, 0.7185, 0.7192], ["O", 0.3234, 0.0124, 0.7733], ["Ga", 0.849, 0.7149, 0.7788], ["O", 0.1751, 0.3352, 0.6434], ["O", 0.2722, 0.1367, 0.8135], ["Ga", 0.6066, 0.8051, 0.7811], ["O", 0.1807, 0.8421, 0.9607], ["Sc", 0.6817, 0.6792, 0.6666], ["O", 0.6758, 0.3375, 0.6477], ["Sc", 0.4971, 0.8184, 0.9326], ["O", 0.8507, 0.3193, 0.6903], ["Ga", 0.6547, 0.1755, 0.9457], ["Sc", 0.9902, 0.3136, 0.6597], ["O", 0.1824, 0.0419, 0.9089], ["Sc", 0.1491, 0.1616, 0.9405], ["O", 0.3344, 0.8353, 0.6894], ["Ga", 0.7738, 0.3097, 0.8347], ["O", 0.8174, 0.1659, 0.6427], ["O", 0.0089, 0.6548, 0.7011], ["Sc", 0.3477, 0.3309, 0.7613], ["Ga", 0.4904, 0.8338, 0.6663], ["O", 0.5017, 0.0038, 0.9589], ["O", 0.6951, 0.4512, 0.9128], ["Sc", 0.5047, 0.3444, 0.9352], ["O", 0.8499, 0.2804, 0.8035], ["Ga", 0.0446, 0.5517, 0.878], ["Sc", 0.1427, 0.0007, 0.7805], ["Ga", 0.3473, 0.4981, 0.9431], ["O", 0.9985, 0.5322, 0.959], ["Ga", 0.0096, 0.6671, 0.8188], ["O", 0.8659, 0.6939, 0.6452], ["O", 0.1954, 0.2652, 0.86], ["Sc", 0.6698, 0.2847, 0.8863], ["Ga", 0.1925, 0.6777, 0.7079], ["O", 0.4912, 0.4868, 0.9621], ["Ga", 0.9229, 0.4373, 0.7788], ["O", 0.7751, 0.2352, 0.9136], ["O", 0.1803, 0.5148, 0.8848], ["O", 0.3307, 0.3531, 0.916], ["O", 0.0258, 0.0273, 0.6439], ["O", 0.5168, 0.4097, 0.729], ["Ga", 0.5296, 0.5911, 0.728], ["O", 0.7956, 0.3655, 0.7494], ["O", 0.8292, 0.5463, 0.8032], ["Sc", 0.845, 0.8882, 0.8285], ["O", 0.7964, 0.1347, 0.9599], ["Ga", 0.6816, 0.9469, 0.727], ["O", 0.6522, 0.7713, 0.7433], ["O", 0.3626, 0.5092, 0.7476], ["O", 0.084, 0.5809, 0.797], ["O", 0.0366, 0.3625, 0.7619], ["O", 0.4209, 0.7202, 0.7917], ["Sc", 0.3265, 0.5007, 0.672], ["Ga", 0.823, 0.0981, 0.9187], ["Sc", 0.5103, 0.3422, 0.6773], ["O", 0.6104, 0.3257, 0.8396], ["O", 0.6339, 0.9733, 0.6916], ["O", 0.3368, 0.1678, 0.646], ["O", 0.6707, 0.8649, 0.8512], ["Ga", 0.3302, 0.9967, 0.6711], ["O", 0.492, 0.9905, 0.6453], ["Ga", 0.8181, 0.8193, 0.9464], ["O", 0.8306, 0.6659, 0.9614], ["Sc", 0.2468, 0.55, 0.7755], ["Sc", 0.8568, 0.5034, 0.6708], ["O", 0.3264, 0.3305, 0.6875], ["Sc", 0.4543, 0.1568, 0.8055], ["Sc", 0.3236, 0.4616, 0.8801], ["O", 0.1839, 0.3424, 0.961], ["O", 0.0105, 0.0927, 0.8066], ["O", 0.978, 0.9839, 0.9607], ["O", 0.0066, 0.6419, 0.9108], ["Ga", 0.0999, 0.1054, 0.8817], ["O", 0.3189, 0.8206, 0.9177], ["O", 0.7019, 0.7134, 0.7996], ["Sc", 0.0276, 0.0399, 0.7195], ["O", 0.9897, 0.951, 0.861], ["O", 0.8792, 0.8347, 0.6934], ["Ga", 0.1839, 0.2369, 0.821], ["O", 0.8668, 0.0821, 0.7389], ["Sc", 0.322, 0.9992, 0.931], ["Ga", 0.6579, 0.4093, 0.7508], ["O", 0.16, 0.0153, 0.6901], ["O", 0.1715, 0.8652, 0.6465], ["O", 0.6577, 0.8115, 0.9614], ["O", 0.9936, 0.4864, 0.6438], ["O", 0.0017, 0.144, 0.9103], ["O", 0.8131, 0.7765, 0.9087], ["O", 0.5097, 0.6506, 0.6924], ["Ga", 0.1624, 0.6884, 0.9396], ["O", 0.5143, 0.5032, 0.6465]]}, "structure_after_r2scan": {"lattice_angstrom": [[9.567, 5.524, 0.0], [-9.567, 5.524, 0.0], [0.0, 0.0, 46.354]], "sites_fractional": [["Ga", 0.0026, 0.5018, 0.6043], ["Ga", 0.1698, 0.838, 0.6062], ["Ga", 0.0037, 0.006, 0.604], ["Ga", 0.172, 0.3354, 0.6031], ["Ga", 0.3372, 0.668, 0.6067], ["Ga", 0.3357, 0.1675, 0.6058], ["Ga", 0.5034, 0.5001, 0.6066], ["Ga", 0.6653, 0.8348, 0.6058], ["Ga", 0.4992, 0.9995, 0.6044], ["Ga", 0.6683, 0.3352, 0.6072], ["Ga", 0.8404, 0.6721, 0.6043], ["Ga", 0.8298, 0.1643, 0.6033], ["N", 0.1707, 0.6704, 0.5925], ["N", 0.3346, 0.0018, 0.5913], ["N", 0.1716, 0.1696, 0.5905], ["N", 0.3387, 0.5035, 0.5916], ["N", 0.5, 0.8339, 0.5911], ["N", 0.5028, 0.3344, 0.5922], ["N", 0.6696, 0.6683, 0.5922], ["N", 0.833, 0.9988, 0.5911], ["N", 0.6645, 0.1687, 0.5912], ["N", 0.8341, 0.5012, 0.5917], ["N", 0.0048, 0.8384, 0.5909], ["N", 0.0018, 0.3331, 0.591], ["Ga", 0.168, 0.6679, 0.5499], ["Ga", 0.3333, 0.0003, 0.5495], ["Ga", 0.1678, 0.167, 0.5489], ["Ga", 0.3349, 0.5012, 0.5495], ["Ga", 0.4999, 0.8332, 0.5494], ["Ga", 0.5005, 0.3335, 0.55], ["Ga", 0.6668, 0.6668, 0.5499], ["Ga", 0.8329, 0.9992, 0.5492], ["Ga", 0.6657, 0.1673, 0.5493], ["Ga", 0.8326, 0.4996, 0.5495], ["Ga", 0.001, 0.834, 0.5492], ["Ga", 0.0003, 0.3333, 0.549], ["N", 0.0, 0.5, 0.5355], ["N", 0.1667, 0.8333, 0.5355], ["N", 0.0, 0.0, 0.5355], ["N", 0.1667, 0.3333, 0.5355], ["N", 0.3333, 0.6667, 0.5355], ["N", 0.3333, 0.1667, 0.5355], ["N", 0.5, 0.5, 0.5355], ["N", 0.6667, 0.8333, 0.5355], ["N", 0.5, 0.0, 0.5355], ["N", 0.6667, 0.3333, 0.5355], ["N", 0.8333, 0.6667, 0.5355], ["N", 0.8333, 0.1667, 0.5355], ["Ga", 0.0, 0.5, 0.4932], ["Ga", 0.1667, 0.8333, 0.4932], ["Ga", 0.0, 0.0, 0.4932], ["Ga", 0.1667, 0.3333, 0.4932], ["Ga", 0.3333, 0.6667, 0.4932], ["Ga", 0.3333, 0.1667, 0.4932], ["Ga", 0.5, 0.5, 0.4932], ["Ga", 0.6667, 0.8333, 0.4932], ["Ga", 0.5, 0.0, 0.4932], ["Ga", 0.6667, 0.3333, 0.4932], ["Ga", 0.8333, 0.6667, 0.4932], ["Ga", 0.8333, 0.1667, 0.4932], ["N", 0.1667, 0.6667, 0.4794], ["N", 0.3333, 1.0, 0.4794], ["N", 0.1667, 0.1667, 0.4794], ["N", 0.3333, 0.5, 0.4794], ["N", 0.5, 0.8333, 0.4794], ["N", 0.5, 0.3333, 0.4794], ["N", 0.6667, 0.6667, 0.4794], ["N", 0.8333, 1.0, 0.4794], ["N", 0.6667, 0.1667, 0.4794], ["N", 0.8333, 0.5, 0.4794], ["N", 0.0, 0.8333, 0.4794], ["N", 1.0, 0.3333, 0.4794], ["Ga", 0.1667, 0.6667, 0.4372], ["Ga", 0.3333, 1.0, 0.4372], ["Ga", 0.1667, 0.1667, 0.4372], ["Ga", 0.3333, 0.5, 0.4372], ["Ga", 0.5, 0.8333, 0.4372], ["Ga", 0.5, 0.3333, 0.4372], ["Ga", 0.6667, 0.6667, 0.4372], ["Ga", 0.8333, 1.0, 0.4372], ["Ga", 0.6667, 0.1667, 0.4372], ["Ga", 0.8333, 0.5, 0.4372], ["Ga", 0.0, 0.8333, 0.4372], ["Ga", 1.0, 0.3333, 0.4372], ["N", 0.0, 0.5, 0.4234], ["N", 0.1667, 0.8333, 0.4234], ["N", 0.0, 0.0, 0.4234], ["N", 0.1667, 0.3333, 0.4234], ["N", 0.3333, 0.6667, 0.4234], ["N", 0.3333, 0.1667, 0.4234], ["N", 0.5, 0.5, 0.4234], ["N", 0.6667, 0.8333, 0.4234], ["N", 0.5, 0.0, 0.4234], ["N", 0.6667, 0.3333, 0.4234], ["N", 0.8333, 0.6667, 0.4234], ["N", 0.8333, 0.1667, 0.4234], ["Ga", 0.0, 0.5, 0.3812], ["Ga", 0.1667, 0.8333, 0.3812], ["Ga", 0.0, 0.0, 0.3812], ["Ga", 0.1667, 0.3333, 0.3812], ["Ga", 0.3333, 0.6667, 0.3812], ["Ga", 0.3333, 0.1667, 0.3812], ["Ga", 0.5, 0.5, 0.3812], ["Ga", 0.6667, 0.8333, 0.3812], ["Ga", 0.5, 0.0, 0.3812], ["Ga", 0.6667, 0.3333, 0.3812], ["Ga", 0.8333, 0.6667, 0.3812], ["Ga", 0.8333, 0.1667, 0.3812], ["N", 0.1667, 0.6667, 0.3674], ["N", 0.3333, 1.0, 0.3674], ["N", 0.1667, 0.1667, 0.3674], ["N", 0.3333, 0.5, 0.3674], ["N", 0.5, 0.8333, 0.3674], ["N", 0.5, 0.3333, 0.3674], ["N", 0.6667, 0.6667, 0.3674], ["N", 0.8333, 1.0, 0.3674], ["N", 0.6667, 0.1667, 0.3674], ["N", 0.8333, 0.5, 0.3674], ["N", 0.0, 0.8333, 0.3674], ["N", 1.0, 0.3333, 0.3674], ["H", 0.3333, 1.0, 0.3454], ["H", 0.1667, 0.1667, 0.3454], ["H", 0.3333, 0.5, 0.3454], ["H", 0.5, 0.8333, 0.3454], ["H", 0.6667, 0.6667, 0.3454], ["H", 0.6667, 0.1667, 0.3454], ["H", 0.8333, 0.5, 0.3454], ["H", 0.0, 0.8333, 0.3454], ["H", 1.0, 0.3333, 0.3454], ["Ga", 0.9975, 0.5006, 0.9984], ["Ga", 0.1656, 0.8341, 0.9998], ["Ga", 0.9952, 0.9959, 0.0007], ["Ga", 0.1667, 0.3354, 0.0002], ["Ga", 0.3282, 0.6626, 0.0001], ["Ga", 0.3324, 0.166, 0.9996], ["Ga", 0.5004, 0.4996, 0.0014], ["Ga", 0.6633, 0.8298, 0.0009], ["Ga", 0.4976, 0.9987, 0.9995], ["Ga", 0.6644, 0.3314, 0.0024], ["Ga", 0.8321, 0.6635, 0.0014], ["Ga", 0.8303, 0.1606, 0.9987], ["N", 0.1638, 0.6653, 0.0135], ["N", 0.333, 0.0004, 0.0137], ["N", 0.1639, 0.1649, 0.0131], ["N", 0.333, 0.5004, 0.0145], ["N", 0.4956, 0.831, 0.0131], ["N", 0.497, 0.331, 0.0146], ["N", 0.6665, 0.665, 0.0148], ["N", 0.8303, 0.9974, 0.0143], ["N", 0.6653, 0.1632, 0.0139], ["N", 0.8327, 0.498, 0.0142], ["N", 0.999, 0.8317, 0.0141], ["N", 0.9965, 0.3324, 0.0122], ["Ga", 0.1661, 0.6664, 0.0556], ["Ga", 0.3336, 0.0003, 0.0557], ["Ga", 0.1665, 0.1665, 0.0556], ["Ga", 0.3333, 0.5003, 0.0562], ["Ga", 0.4992, 0.8331, 0.0557], ["Ga", 0.4991, 0.3328, 0.0563], ["Ga", 0.6668, 0.6665, 0.0564], ["Ga", 0.8331, 0.0001, 0.0561], ["Ga", 0.6666, 0.1656, 0.0559], ["Ga", 0.834, 0.5001, 0.0562], ["Ga", 0.0003, 0.8334, 0.0561], ["Ga", 0.9991, 0.3333, 0.0551], ["N", 0.0, 0.5, 0.0698], ["N", 0.1667, 0.8333, 0.0698], ["N", 0.0, 0.0, 0.0698], ["N", 0.1667, 0.3333, 0.0698], ["N", 0.3333, 0.6667, 0.0698], ["N", 0.3333, 0.1667, 0.0698], ["N", 0.5, 0.5, 0.0698], ["N", 0.6667, 0.8333, 0.0698], ["N", 0.5, 0.0, 0.0698], ["N", 0.6667, 0.3333, 0.0698], ["N", 0.8333, 0.6667, 0.0698], ["N", 0.8333, 0.1667, 0.0698], ["Ga", 0.0, 0.5, 0.1121], ["Ga", 0.1667, 0.8333, 0.1121], ["Ga", 0.0, 0.0, 0.1121], ["Ga", 0.1667, 0.3333, 0.1121], ["Ga", 0.3333, 0.6667, 0.1121], ["Ga", 0.3333, 0.1667, 0.1121], ["Ga", 0.5, 0.5, 0.1121], ["Ga", 0.6667, 0.8333, 0.1121], ["Ga", 0.5, 0.0, 0.1121], ["Ga", 0.6667, 0.3333, 0.1121], ["Ga", 0.8333, 0.6667, 0.1121], ["Ga", 0.8333, 0.1667, 0.1121], ["N", 0.1667, 0.6667, 0.1259], ["N", 0.3333, 1.0, 0.1259], ["N", 0.1667, 0.1667, 0.1259], ["N", 0.3333, 0.5, 0.1259], ["N", 0.5, 0.8333, 0.1259], ["N", 0.5, 0.3333, 0.1259], ["N", 0.6667, 0.6667, 0.1259], ["N", 0.8333, 1.0, 0.1259], ["N", 0.6667, 0.1667, 0.1259], ["N", 0.8333, 0.5, 0.1259], ["N", 0.0, 0.8333, 0.1259], ["N", 1.0, 0.3333, 0.1259], ["Ga", 0.1667, 0.6667, 0.1681], ["Ga", 0.3333, 1.0, 0.1681], ["Ga", 0.1667, 0.1667, 0.1681], ["Ga", 0.3333, 0.5, 0.1681], ["Ga", 0.5, 0.8333, 0.1681], ["Ga", 0.5, 0.3333, 0.1681], ["Ga", 0.6667, 0.6667, 0.1681], ["Ga", 0.8333, 1.0, 0.1681], ["Ga", 0.6667, 0.1667, 0.1681], ["Ga", 0.8333, 0.5, 0.1681], ["Ga", 0.0, 0.8333, 0.1681], ["Ga", 1.0, 0.3333, 0.1681], ["N", 0.0, 0.5, 0.1819], ["N", 0.1667, 0.8333, 0.1819], ["N", 0.0, 0.0, 0.1819], ["N", 0.1667, 0.3333, 0.1819], ["N", 0.3333, 0.6667, 0.1819], ["N", 0.3333, 0.1667, 0.1819], ["N", 0.5, 0.5, 0.1819], ["N", 0.6667, 0.8333, 0.1819], ["N", 0.5, 0.0, 0.1819], ["N", 0.6667, 0.3333, 0.1819], ["N", 0.8333, 0.6667, 0.1819], ["N", 0.8333, 0.1667, 0.1819], ["Ga", 0.0, 0.5, 0.2241], ["Ga", 0.1667, 0.8333, 0.2241], ["Ga", 0.0, 0.0, 0.2241], ["Ga", 0.1667, 0.3333, 0.2241], ["Ga", 0.3333, 0.6667, 0.2241], ["Ga", 0.3333, 0.1667, 0.2241], ["Ga", 0.5, 0.5, 0.2241], ["Ga", 0.6667, 0.8333, 0.2241], ["Ga", 0.5, 0.0, 0.2241], ["Ga", 0.6667, 0.3333, 0.2241], ["Ga", 0.8333, 0.6667, 0.2241], ["Ga", 0.8333, 0.1667, 0.2241], ["N", 0.1667, 0.6667, 0.2379], ["N", 0.3333, 1.0, 0.2379], ["N", 0.1667, 0.1667, 0.2379], ["N", 0.3333, 0.5, 0.2379], ["N", 0.5, 0.8333, 0.2379], ["N", 0.5, 0.3333, 0.2379], ["N", 0.6667, 0.6667, 0.2379], ["N", 0.8333, 1.0, 0.2379], ["N", 0.6667, 0.1667, 0.2379], ["N", 0.8333, 0.5, 0.2379], ["N", 0.0, 0.8333, 0.2379], ["N", 1.0, 0.3333, 0.2379], ["H", 0.3333, 1.0, 0.2599], ["H", 0.1667, 0.1667, 0.2599], ["H", 0.3333, 0.5, 0.2599], ["H", 0.5, 0.8333, 0.2599], ["H", 0.6667, 0.6667, 0.2599], ["H", 0.6667, 0.1667, 0.2599], ["H", 0.8333, 0.5, 0.2599], ["H", 0.0, 0.8333, 0.2599], ["H", 1.0, 0.3333, 0.2599], ["O", 0.3553, 0.6633, 0.6465], ["Sc", 0.6436, 0.7417, 0.8835], ["O", 0.735, 0.591, 0.7466], ["Ga", 0.181, 0.1752, 0.6654], ["O", 0.5031, 0.1749, 0.9147], ["O", 0.5193, 0.3015, 0.7769], ["O", 0.9641, 0.8365, 0.7487], ["O", 0.7344, 0.9727, 0.8006], ["Sc", 0.639, 0.5421, 0.832], ["O", 0.9874, 0.8208, 0.8054], ["O", 0.2435, 0.6818, 0.7449], ["O", 0.7211, 0.5441, 0.6907], ["Ga", 0.8531, 0.5438, 0.9366], ["O", 0.472, 0.972, 0.8128], ["Sc", 0.9729, 0.309, 0.7206], ["Sc", 0.8958, 0.1518, 0.7813], ["O", 0.0286, 0.1921, 0.6934], ["Sc", 0.6595, 0.152, 0.67], ["O", 0.0624, 0.7049, 0.8547], ["O", 0.8694, 0.4216, 0.8646], ["O", 0.4602, 0.6395, 0.9118], ["O", 0.787, 0.7006, 0.8547], ["O", 0.1467, 0.4834, 0.6962], ["O", 0.5073, 0.5573, 0.8586], ["O", 0.5622, 0.9469, 0.7562], ["Sc", 0.9561, 0.7809, 0.8802], ["O", 0.4853, 0.1471, 0.6879], ["Ga", 0.0138, 0.8679, 0.6624], ["O", 0.3153, 0.646, 0.9592], ["O", 0.1571, 0.134, 0.7494], ["O", 0.6696, 0.928, 0.9099], ["Ga", 0.622, 0.9879, 0.8324], ["O", 0.661, 0.33, 0.9626], ["O", 0.3285, 0.1642, 0.9592], ["O", 0.6412, 0.819, 0.6452], ["O", 0.6787, 0.1498, 0.8529], ["O", 0.2711, 0.3704, 0.7938], ["Sc", 0.3733, 0.8495, 0.771], ["Ga", 0.8766, 0.6952, 0.717], ["O", 0.3035, 0.9855, 0.7725], ["Ga", 0.8384, 0.7055, 0.7777], ["O", 0.1743, 0.333, 0.6434], ["O", 0.2608, 0.1174, 0.8126], ["Ga", 0.6044, 0.8033, 0.7806], ["O", 0.1812, 0.8432, 0.9604], ["Sc", 0.6792, 0.6802, 0.6659], ["O", 0.6729, 0.3378, 0.6479], ["Sc", 0.4961, 0.82, 0.9332], ["O", 0.8451, 0.3156, 0.6896], ["Ga", 0.654, 0.1754, 0.9448], ["Sc", 0.9914, 0.3122, 0.6602], ["O", 0.1828, 0.044, 0.9082], ["Sc", 0.1501, 0.1639, 0.94], ["O", 0.3273, 0.8286, 0.6886], ["Ga", 0.768, 0.3204, 0.8327], ["O", 0.8172, 0.1664, 0.6425], ["O", 0.0036, 0.649, 0.7009], ["Sc", 0.3473, 0.3104, 0.7564], ["Ga", 0.4861, 0.8337, 0.6656], ["O", 0.5022, 0.004, 0.9586], ["O", 0.6975, 0.4523, 0.9128], ["Sc", 0.5062, 0.3458, 0.9349], ["O", 0.8431, 0.2853, 0.8019], ["Ga", 0.0429, 0.5542, 0.8772], ["Sc", 0.129, 0.9868, 0.7792], ["Ga", 0.3487, 0.4999, 0.9427], ["O", 0.9984, 0.5344, 0.9585], ["Ga", 0.015, 0.6721, 0.8171], ["O", 0.8637, 0.6919, 0.6445], ["O", 0.2001, 0.2692, 0.8584], ["Sc", 0.6689, 0.2864, 0.8851], ["Ga", 0.1849, 0.6688, 0.7069], ["O", 0.4917, 0.4876, 0.9619], ["Ga", 0.9325, 0.4456, 0.7781], ["O", 0.7681, 0.2268, 0.9121], ["O", 0.1796, 0.5191, 0.8848], ["O", 0.3313, 0.3548, 0.9154], ["O", 0.0231, 0.0237, 0.6436], ["O", 0.5156, 0.384, 0.7245], ["Ga", 0.554, 0.587, 0.7287], ["O", 0.8158, 0.3819, 0.7462], ["O", 0.8369, 0.5484, 0.7997], ["Sc", 0.8473, 0.8933, 0.8278], ["O", 0.798, 0.1382, 0.9595], ["Ga", 0.6714, 0.9453, 0.7272], ["O", 0.6547, 0.7778, 0.743], ["O", 0.3818, 0.5012, 0.7469], ["O", 0.0942, 0.5876, 0.7962], ["O", 0.0387, 0.3593, 0.7618], ["O", 0.4191, 0.7058, 0.7905], ["Sc", 0.3273, 0.4987, 0.6735], ["Ga", 0.825, 0.0983, 0.9191], ["Sc", 0.5037, 0.3353, 0.6778], ["O", 0.6175, 0.3501, 0.8404], ["O", 0.6288, 0.9698, 0.6911], ["O", 0.3339, 0.1666, 0.6458], ["O", 0.6776, 0.876, 0.8514], ["Ga", 0.3232, 0.9913, 0.6715], ["O", 0.4895, 0.9879, 0.6445], ["Ga", 0.8192, 0.822, 0.9466], ["O", 0.8309, 0.6679, 0.9612], ["Sc", 0.254, 0.5333, 0.7733], ["Sc", 0.8568, 0.5002, 0.67], ["O", 0.3192, 0.3236, 0.6877], ["Sc", 0.4364, 0.1277, 0.8023], ["Sc", 0.3227, 0.4663, 0.8799], ["O", 0.1858, 0.3439, 0.9607], ["O", 0.0057, 0.092, 0.8059], ["O", 0.9795, 0.9876, 0.9605], ["O", 0.0086, 0.6465, 0.9102], ["Ga", 0.1039, 0.1117, 0.8809], ["O", 0.3199, 0.8227, 0.9174], ["O", 0.699, 0.7125, 0.8], ["Sc", 0.0139, 0.029, 0.718], ["O", 0.9936, 0.9576, 0.8601], ["O", 0.876, 0.833, 0.6929], ["Ga", 0.1852, 0.2291, 0.8194], ["O", 0.8584, 0.0842, 0.7388], ["Sc", 0.322, 0.0014, 0.9305], ["Ga", 0.6552, 0.3901, 0.7481], ["O", 0.1559, 0.0109, 0.6894], ["O", 0.1687, 0.8631, 0.6459], ["O", 0.6589, 0.8135, 0.9615], ["O", 0.9931, 0.4841, 0.6435], ["O", 0.0036, 0.1471, 0.9095], ["O", 0.8176, 0.7824, 0.9088], ["O", 0.5151, 0.6392, 0.6935], ["Ga", 0.1633, 0.6901, 0.9391], ["O", 0.5153, 0.4995, 0.6467]]}, "definitions": "The barrier for holes is the channel's valence edge less the insulator's, and that for electrons is the insulator's conduction edge less the channel's. By our own rule, the glass's valence edge passes over one filled level for every 20 anions, which in oxides usually puts it 0.2 to 0.7 eV under the highest, and with nitrogen can put it further. Its conduction edge passes over up to as many empty levels that are spread over fewer than ten atoms.", "run_times": ["r²SCAN and HSE06 on the channel's crystal (4 atoms): 11 s on 16 vCPUs (Intel Xeon).", "melt, quench and vibrations of the glass with PET-MAD, 6 runs (115 atoms): 1,742 to 2,979 s each on 4 vCPUs (AMD EPYC, Intel Xeon).", "r²SCAN relaxation of the glass in the DFT code, 6 runs (115 atoms): 110 to 466 s each on 16 vCPUs (AMD EPYC, Intel Xeon).", "levels of the glass in the DFT code, once with HSE06 and twice with dielectric-dependent PBE0, 6 runs (115 atoms): 327 to 579 s each on 16 vCPUs (AMD EPYC).", "melt and quench of the insulator on the channel with PET-MAD, 10 runs (297 atoms): 629 to 1,609 s each on 16 vCPUs (AMD EPYC, Intel Xeon).", "r²SCAN relaxation of the stack in the DFT code, 10 runs (387 atoms): 337 to 1,281 s each on 16 vCPUs (Intel Xeon)."]}